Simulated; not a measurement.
{"formula": "PmDyO2Se", "space_group": "P2_1/m", "property": "effective masses", "method": {"name": "r²SCAN without spin–orbit coupling or phonons, as the bare bands' conductivity masses, averaged over each edge's carriers at 300 K", "program": "Our DFT code and BoltzTraP2 26.3.1", "known_error": "We have no test with 4f electrons in the core, and in our tests against HSE06 with spin–orbit coupling, r²SCAN's mean masses were 8% off for the electrons of 12 semiconductors and 13% off for the holes of nine, which were mostly too light."}, "notes": ["A carrier's mass is the harmonic mean over directions.", "The distance to the next band is the least at one k-point, among the states within 0.1 eV of the edge.", "Real 4f levels, which are left out, can lie within the gap, and then take the place of a band edge.", "Coordinates of k are in the reciprocal axes of the conventional cell.", "The remaining notes are on the crystal's structure and ground state.", "Pm and Dy are calculated as trivalent, with their 4f electrons held in the core, so those moments and levels are left out. Their PAW files are pslibrary's, regenerated with an added f projector that was set by agreement with VASP.", "The gap in r²SCAN is usually too narrow, but the 4f levels that are left out, above all Pr's and Tb's, can really lie inside a wide gap, and make the real one narrower still."], "structure": {"cell": {"a": 6.56, "b": 4.048, "c": 7.682, "beta": 107.74}, "sites": [["Pm", "2e", 0.1882, 0.25, 0.4269], ["Dy", "2e", 0.1736, 0.25, 0.9185], ["O", "2e", 0.9832, 0.25, 0.6278], ["O", "2e", 0.986, 0.25, 0.1145], ["Se", "2e", 0.5478, 0.25, 0.2549]], "relaxed_in": "r²SCAN", "starting_structure": "a calculated one from the Alexandria database"}, "values": {"electron_mass_mₑ": 0.71, "electron_masses_by_direction_mₑ": {"at 7° from [10−1]": 0.54, "along b": 0.75, "at 17° from [101]": 0.98}, "electron_density_of_states_mass_mₑ": 1.2, "effective_density_of_conduction_states_at_300_K_per_cm3": 3.1e+19, "conduction_bottom_at": "near k = (0.49, 0.42, −0.5)", "distance_to_the_next_conduction_band_eV": 0.0, "hole_mass_mₑ": 0.88, "hole_masses_by_direction_mₑ": {"along b": 0.35, "at 6° from [101]": 2.4, "at 4° from [10−1]": 12}, "hole_density_of_states_mass_mₑ": 2.2, "effective_density_of_valence_states_at_300_K_per_cm3": 8.2e+19, "valence_top_at": "zone-boundary point k = (0.5, 0, −0.5)", "distance_to_the_next_valence_band_eV": 0.1}, "ground_state": {"method": "r²SCAN", "program": "our DFT code", "energy_above_hull_meV_per_atom": 11, "magnetic_order_without_4f_moments": "none"}, "run_times": {"this_property": ["Our DFT code, r²SCAN single point with band energies, 2 runs (10 atoms, 50 k-points): 12 s (bands at 2 k-points) and 36 s (bands at 84 k-points) on 4 vCPUs (Intel Xeon).", "Our DFT code, r²SCAN single point with band energies, 4 runs (10 atoms, 50 k-points): from 10 s to 27 s (both of those: bands at 320 k-points) on 16 vCPUs (Intel Xeon), summing to 72 s.", "BoltzTraP2, band interpolation and Boltzmann transport (10 atoms, 5 bands, 574 irreducible k-points): 5 s on 4 vCPUs (AMD EPYC).", "Together these used 23 vCPU-minutes."]}}